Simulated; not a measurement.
{"formula": "PbOs2O2Cl6", "space_group": "Immm", "property": "electric field gradients and quadrupole couplings", "method": {"name": "r²SCAN+rVV10", "program": "dft", "known_error": "These runs use the DFT code's usual PAW data, as the ground state did."}, "notes": ["The gradients are for atoms at rest. Vzz is the tensor's principal value of largest size. A coupling is the size of eQVzz/h, for the isotope's tabulated quadrupole moment Q (Stone, IAEA, INDC(NDS)-0833, 2021). A site's number counts its element's sites in the structure's order.", "Spin–orbit coupling is left out, which can move the gradients at and beside Pb and Os. In our tests it moved some heavy elements' by next to nothing, and Bi's in Bi₂Se₃ by over half.", "We haven't compared a gradient at Pb and Os with measurement, so the known error doesn't cover it.", "The gradients are those of the magnetic state, whose order, uneven filling of the orbitals or slight distortion can give a site a gradient or an asymmetry that the structure's symmetry forbids. Where it makes a site's atoms differ, the largest is given. An NQR line leaves out the hyperfine field of that order, which would split it.", "The gradient at Os depends on how its open d shell is filled, which spin–orbit coupling, left out here, can change. In our tests on four salts of Fe with nearly degenerate d orbitals, the splittings were mostly 1.6 to 3 times too large.", "The remaining notes are on the crystal's structure and ground state.", "The ground state leaves out spin–orbit coupling, which may narrow or close its gap.", "Without a U, the gap in r²SCAN+rVV10 of a compound with moments on an open d shell can be several times too narrow.", "r²SCAN+rVV10 can choose the wrong magnetic order, or give one to a crystal that really has none."], "caution": "The crystal's structure or ground state is in some doubt; see the notes after the results.", "values": {"sites": {"Pb": {"Vzz_1e21_V_per_m2": -12.1, "asymmetry": 0.37}, "Os": {"Vzz_1e21_V_per_m2": -28.2, "asymmetry": 0.12, "Vzz_axis": "along a (towards a neighbouring O)", "isotope": "189Os", "quadrupole_coupling_size_MHz": 587, "highest_NQR_line_MHz": 294}, "O": {"Vzz_1e21_V_per_m2": 3.03, "asymmetry": 0.06, "isotope": "17O", "quadrupole_coupling_size_MHz": 1.88, "highest_NQR_line_MHz": 0.562}, "Cl1": {"Vzz_1e21_V_per_m2": -19.7, "asymmetry": 0.49, "isotope": "35Cl", "quadrupole_coupling_size_MHz": 39.0, "highest_NQR_line_MHz": 20.2}, "Cl2": {"Vzz_1e21_V_per_m2": 14.7, "asymmetry": 0.14, "isotope": "35Cl", "quadrupole_coupling_size_MHz": 29.0, "highest_NQR_line_MHz": 14.6}}}, "structure": {"cell": {"a": 3.707, "b": 10.548, "c": 11.368}, "sites": [["Pb", "2a", 0, 0, 0], ["Os", "4h", 0, 0.1699, 0.5], ["O", "4g", 0, 0.3297, 0], ["Cl", "4i", 0, 0, 0.3608], ["Cl", "8l", 0, 0.3354, 0.3574]], "relaxed_in": "r²SCAN+rVV10", "starting_structure": "a calculated one, made by putting other elements into a structure from the Materials Project or the Crystallography Open Database and relaxing it with the learned potential PET-OMat"}, "ground_state": {"method": "r²SCAN+rVV10", "program": "dft", "energy_above_hull_meV_per_atom": null, "magnetic_order": "antiferromagnetic"}, "notes_on_the_results": {"notes": ["By Löwdin's projections in the DFT code, Os's d orbitals hold 6.33 electrons, and dxy + dx²−y² − (dxz + dyz)/2 − dz² is +0.60, with z along the axis of Vzz. These counts move charge from anions to cations, so they compare only between sites with like neighbours, and to about 0.03 electron. A positive imbalance makes Vzz more positive, but uneven p orbitals, which aren't counted, often outweigh it.", "The remaining notes are on the crystal's structure and ground state.", "The ground state leaves out spin–orbit coupling, which is strong on Os, and can change or remove the moments, and with them the order and any gap.", "We don't give the energy above the hull, which is in doubt."]}, "run_times": {"this_property": ["r²SCAN+rVV10 single point with electric field gradients (22 atoms, 96 k-points, spin-polarised): 85 s on 16 vCPUs (Intel Xeon).", "r²SCAN+rVV10 single point (22 atoms, 96 k-points, spin-polarised): 41 s on 16 vCPUs (Intel Xeon).", "Together these used 34 vCPU-minutes."]}}